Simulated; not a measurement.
{"formula": "CaGe2VO7", "space_group": "C2", "property": "infrared spectrum", "method": {"name": "r²SCAN+U (U = 1 eV on V), from the harmonic vibrations at Γ and the Born charges, with those charges from Berry phases, and with the electronic permittivity in HSE06", "program": "dft", "known_error": "In our tests of r²SCAN on 200 measured infrared and Raman lines of 41 crystals, half of the frequencies were within 1.6% and nine in ten within 7%, soft ones worst, but no intensity was compared with a measurement; none of those tests was on a magnet."}, "notes": ["In our tests HSE06's electronic permittivity was 5% below the measured one in MnO, and 7 to 25% below PBEsol+U's in four oxides.", "By symmetry, the optical modes are 14A + 16B, seen in both Raman and infrared spectra.", "Only a few kinds of bond are examined in naming a mode's motion, so it may also stretch others.", "The lines are at their harmonic, transverse frequencies. Stability away from Γ wasn't calculated. Intensities are areas, averaged over directions and for a mole of the formula as it's written. A relative one has the largest as 100. Brackets give the direction of the field that is absorbed. Only the main shares of the kinetic energy are given.", "The remaining notes are on the crystal's structure and ground state.", "r²SCAN+U can choose the wrong magnetic order, or give one to a crystal that really has none.", "A U can give moments to a compound with one d electron that really has none, as it does the metal SrVO₃, and VO₂, whose ions really pair."], "structure": {"cell": {"a": 6.785, "b": 8.43, "c": 4.732, "beta": 99.27}, "sites": [["Ca", "2a", 0, 0, 0], ["Ge", "4c", 0.2238, 0.274, 0.4265], ["V", "2a", 0, 0.5997, 0], ["O", "2b", 0, 0.1833, 0.5], ["O", "4c", 0.1105, 0.7839, 0.257], ["O", "4c", 0.177, 0.4488, 0.2334], ["O", "4c", 0.2104, 0.6221, 0.7995]], "relaxed_in": "r²SCAN+U (U = 1 eV on V)", "starting_structure": "a calculated one from the Alexandria database"}, "values": {"infrared_active_lines": 30, "strongest_line_cm-1": 692, "its_intensity_km_per_mol": 2040, "total_intensity_km_per_mol": 11394, "highest_polar_longitudinal_frequency_cm-1": 907, "lines": [{"frequency_cm-1": 73, "symmetry": "B (⊥ b)", "relative_intensity": 3, "raman_active": true, "kinetic_energy": "Ca 68%, O 21%"}, {"frequency_cm-1": 125, "symmetry": "B (⊥ b)", "relative_intensity": 11, "raman_active": true, "kinetic_energy": "O 62%, Ge 20%, Ca 16%"}, {"frequency_cm-1": 144, "symmetry": "A (∥ b)", "relative_intensity": 2, "raman_active": true, "kinetic_energy": "O 77%, Ge 19%"}, {"frequency_cm-1": 163, "symmetry": "B (⊥ b)", "relative_intensity": 0, "raman_active": true, "kinetic_energy": "O 69%, Ge 27%"}, {"frequency_cm-1": 180, "symmetry": "A (∥ b)", "relative_intensity": 1, "raman_active": true, "kinetic_energy": "O 50%, Ge 32%, Ca 18%"}, {"frequency_cm-1": 205, "symmetry": "B (⊥ b)", "relative_intensity": 2, "raman_active": true, "kinetic_energy": "O 37%, V 25%, Ca 25%"}, {"frequency_cm-1": 217, "symmetry": "B (⊥ b)", "relative_intensity": 24, "raman_active": true, "kinetic_energy": "O 49%, Ge 23%, Ca 16%"}, {"frequency_cm-1": 220, "symmetry": "A (∥ b)", "relative_intensity": 5, "raman_active": true, "kinetic_energy": "O 43%, Ge 37%"}, {"frequency_cm-1": 250, "symmetry": "B (⊥ b)", "relative_intensity": 44, "raman_active": true, "kinetic_energy": "O 71%"}, {"frequency_cm-1": 267, "symmetry": "A (∥ b)", "relative_intensity": 0, "raman_active": true, "kinetic_energy": "O 59%, Ca 23%, Ge 18%"}, {"frequency_cm-1": 272, "symmetry": "B (⊥ b)", "relative_intensity": 34, "raman_active": true, "kinetic_energy": "O 57%, Ge 21%, V 17%"}, {"frequency_cm-1": 299, "symmetry": "A (∥ b)", "relative_intensity": 17, "raman_active": true, "kinetic_energy": "V 38%, O 31%, Ge 22%"}, {"frequency_cm-1": 316, "symmetry": "A (∥ b)", "relative_intensity": 11, "raman_active": true, "kinetic_energy": "O 51%, Ge 32%, V 16%"}, {"frequency_cm-1": 337, "symmetry": "B (⊥ b)", "relative_intensity": 24, "raman_active": true, "kinetic_energy": "O 73%"}, {"frequency_cm-1": 351, "symmetry": "A (∥ b)", "relative_intensity": 0, "raman_active": true, "kinetic_energy": "O 79%"}, {"frequency_cm-1": 352, "symmetry": "B (⊥ b)", "relative_intensity": 4, "raman_active": true, "kinetic_energy": "O 59%, V 21%, Ge 19%"}, {"frequency_cm-1": 397, "symmetry": "A (∥ b)", "relative_intensity": 2, "raman_active": true, "kinetic_energy": "O 51%, Ge 29%"}, {"frequency_cm-1": 416, "symmetry": "B (⊥ b)", "relative_intensity": 2, "raman_active": true, "kinetic_energy": "O 35%, V 33%, Ca 20%"}, {"frequency_cm-1": 422, "symmetry": "A (∥ b)", "relative_intensity": 24, "raman_active": true, "kinetic_energy": "O 89%"}, {"frequency_cm-1": 430, "symmetry": "B (⊥ b)", "relative_intensity": 2, "raman_active": true, "kinetic_energy": "O 71%"}, {"frequency_cm-1": 492, "symmetry": "A (∥ b)", "relative_intensity": 27, "raman_active": true, "kinetic_energy": "O 69%, Ge 31%"}, {"frequency_cm-1": 552, "symmetry": "B (⊥ b)", "relative_intensity": 54, "raman_active": true, "kinetic_energy": "O 70%, V 20%"}, {"frequency_cm-1": 567, "symmetry": "A (∥ b)", "relative_intensity": 0, "raman_active": true, "kinetic_energy": "O 96%"}, {"frequency_cm-1": 692, "symmetry": "B (⊥ b)", "relative_intensity": 100, "raman_active": true, "kinetic_energy": "O 90%", "motion": "stretches Ge–O"}, {"frequency_cm-1": 706, "symmetry": "A (∥ b)", "relative_intensity": 70, "raman_active": true, "kinetic_energy": "O 89%", "motion": "stretches Ge–O"}, {"frequency_cm-1": 755, "symmetry": "B (⊥ b)", "relative_intensity": 79, "raman_active": true, "kinetic_energy": "O 83%, Ge 17%", "motion": "stretches Ge–O"}, {"frequency_cm-1": 779, "symmetry": "B (⊥ b)", "relative_intensity": 5, "raman_active": true, "kinetic_energy": "O 92%", "motion": "stretches Ge–O"}, {"frequency_cm-1": 803, "symmetry": "A (∥ b)", "relative_intensity": 3, "raman_active": true, "kinetic_energy": "O 86%", "motion": "stretches Ge–O"}, {"frequency_cm-1": 862, "symmetry": "B (⊥ b)", "relative_intensity": 2, "raman_active": true, "kinetic_energy": "O 97%", "motion": "stretches Ge–O"}, {"frequency_cm-1": 873, "symmetry": "A (∥ b)", "relative_intensity": 3, "raman_active": true, "kinetic_energy": "O 98%", "motion": "stretches Ge–O"}]}, "ground_state": {"method": "r²SCAN+U", "program": "dft", "energy_above_hull_meV_per_atom": 63, "magnetic_order": "ferromagnetic"}, "notes_on_the_results": {"notes": ["The Born charges, as means over directions and each element's atoms, are 2.51 for Ca, 3.91 for Ge, 5.30 for V and −2.23 for O. A line's dipole needn't follow from the mean Born charges, since their principal values run from 3.04 to 4.51 for Ge and from −4.18 to −1.13 for O."]}, "run_times": {"this_property": ["r²SCAN+U finite-difference Γ-point phonons with their ground state (11 atoms, 120 k-points, spin-polarised): 6.2 min on 16 vCPUs (Intel Xeon).", "r²SCAN+U single point with Berry-phase polarisation, 34 runs (11 atoms, 6×6×6 k-mesh, spin-polarised): 11 to 34 s each on 16 vCPUs, summing to 12 min.", "HSE06 single point (11 atoms, 36 k-points, spin-polarised): 81 s on 16 vCPUs (AMD EPYC).", "HSE06 DFPT permittivity and Born charges with their ground state (11 atoms, 36 k-points, further k-points of its own for the field's response, spin-polarised): 2.3 min on 16 vCPUs (AMD EPYC).", "Together these used 5.8 vCPU-hours."]}}